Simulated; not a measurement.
{"fragment": "O", "formula": "O", "covered_by": "O*, 8 in the cell, or 7.9 a nm²", "face": "Ru(0001)", "about": "Part of a network of reactions for the thermal atomic layer deposition of Ru on itself. The slab was cut from the crystal at rev-vdW-DF2's lattice (a = 2.711, c = 4.276 Å), and is 6.4 Å thick, with its lowest 50% of atoms held. In rev-vdW-DF2's tests of this slab with Cl, CO and an adatom, a finer k-mesh than the energies' moved an energy of adsorption by up to 0.01 eV (0.5%), a wider cell (where the site was the same) by 0.01 eV (0.6%), and more held layers by 0.07 eV (3.3%), where the percentages are of those energies' mean size.", "method": "Plane-wave PAW DFT in our DFT code. rev-vdW-DF2 made the structures and vibrations, from starts that learned potentials proposed, and r²SCAN+rVV10, optB88-vdW and RPBE are single points on those structures. optB88-vdW is close kin to rev-vdW-DF2, so their agreement shows little. RPBE has no dispersion, so it binds large fragments too weakly, to the slab and to each other. A star marks what is adsorbed. Energies are electronic, with no zero-point energy unless they say so. PET-MAD ran with D3 dispersion. The slab is Ru64, with its lowest 32 atoms held, in a cell of 1.02 nm² by 20 Å, with a dipole correction. Its k-mesh is 2×2 shifted for structures and 3×3 shifted for energies, which are extrapolated from a Gaussian smearing of 0.2 eV. Each energy had a search for lower electronic states. rev-vdW-DF2's also tested for a magnet, and the other methods have spin only where it found one. In a bond or a structure the slab's atoms are marked (s) and the layer's (l), and z is from the slab's highest atom under the layer alone. Atoms count as bonded within 1.22 times the sum of their covalent radii plus 0.1 Å, and hollows of different stacking aren't told apart. Wavenumbers are with the slab held still, so by the reduced mass the stretch of a bond to one of its atoms is too low, by up to about half where that atom is much the lighter. The layer is held still too, so the stretch of a heavy atom's bond to one of its light atoms can be several times too low. The layer's copies are spectators, and whatever the equation names is added to them. Every structure has that same count, which stay whole on the slab but are arranged anew, and its energy is taken against the layer alone, as its own search arranged it, which needn't be the lowest way. What is added can squeeze the spectators into the rest of a small cell, which can cost more than on a wide face at this coverage. Only a metal atom that is added, bare or in a complex, may bond to spectators, and not if one of its ligands is their like. Any other bond to one counts as another species, and so as another step. Whether such a layer would form, or last at a process's temperature, isn't tested here.", "the_layer_alone_in_rev-vdW-DF2": {"copies_by_their_bonds": {"O to 3 Ru": 8}}, "known_errors": ["Against 9 binding energies of H, O and small molecules on Ru, Rh and Ir, derived from measurements, the mean absolute error was 0.33 eV (29% of the mean size) in rev-vdW-DF2, 0.49 (43%) in r²SCAN+rVV10, 0.33 (29%) in optB88-vdW and 0.29 (25%) in RPBE. In rev-vdW-DF2, all of them were too strong. RPBE's error is mostly that of NH₃ and two alkanes, which it binds too weakly or not at all. In rev-vdW-DF2, 7 differences between them of over 0.2 eV (0.61 on average) were 25% off, and 100% had the right sign. So rev-vdW-DF2 missed our pass mark (0.2 eV and 25%, with differences under 50% off and 85% right in sign). Trends between faces are barely tested. No measured case had a halogen, a precursor or a large ligand, or was on Mo or a compound.", "That check is of clean faces. Among spectators only two values were checked, water's binding among O on Ru and CO's barrier to burning among O on Rh (with 0.44 of a layer, against the measured 0.5), and the mean absolute error was 0.18 eV (20% of the mean size) in rev-vdW-DF2, 0.33 (37%) in r²SCAN+rVV10, 0.18 (21%) in optB88-vdW and 0.27 (30%) in RPBE. These are too few for a pass.", "A lower arrangement may exist. A fragment that is no step's reactant has seldom had such a start.", "Of 161 random states and tops on covered faces, a search twice as long from another seed found one lower by over 0.1 eV for 29 (18%), by 1.12 eV at most, and only a higher one for 25. It found one for 1 of the 2 that had none.", "In 14 random cases with no spin in the narrower cells, VASP's r²SCAN+rVV10 gave the saddles' heights over their two ends within 0.008 eV of this program's on average (1.0% of their mean size), and 0.04 eV at worst."], "search": "The learned potential PET-MAD relaxed 56 starts, and then 32 changes to the lowest. Another learned potential relaxed the lowest again. DFT relaxed 3 of the proposed structures.", "reaction": "H2O(g) → O* + H2(g)", "its_energy_eV": {"covered": {"rev-vdW-DF2": 0.29, "r²SCAN+rVV10": 0.26, "optB88-vdW": 0.26, "RPBE": 0.74, "range": "0.48 eV, 124% of their mean size (0.03 eV without RPBE)", "signs": "agree"}, "clean": {"rev-vdW-DF2": -0.63, "r²SCAN+rVV10": -0.72, "optB88-vdW": -0.68, "RPBE": -0.18}}, "rise_from_the_clean_face_eV": {"rev-vdW-DF2": 0.93, "r²SCAN+rVV10": 0.98, "optB88-vdW": 0.95, "RPBE": 0.92, "range": "0.06 eV, 6% of their mean size (0.05 eV without RPBE)", "signs": "agree"}, "in_rev-vdW-DF2": {"bonded": "O to 3 Ru", "bonded_on_the_clean_face": "O to 3 Ru", "bonds_to_the_slab_Å": {"O1–Ru(s)": [1.97, 2.0, 2.04]}, "bader_charge_e": -0.78, "work_function_eV": {"the_layer_alone": 6.06, "with_it": 6.2}, "wavenumbers_cm-1": "363 464 529", "to_the_nearest_spectators_Å": ["O1–O(l) 2.69", "O1–O(l) 2.75", "O1–O(l) 2.76"], "structure_Å": "O1 0.00 0.00 1.19; Ru(s) -1.38 -0.81 -0.01; Ru(s) 1.34 -0.78 -0.02; Ru(s) -0.03 1.64 0.00; O(l) 2.69 0.12 1.17; O(l) -2.75 0.00 1.19; O(l) -1.38 2.39 1.27"}, "run_times": ["a search for a fragment's layers with the learned potential PET-MAD (82 atoms): 707 s on 16 vCPUs (AMD EPYC).", "anneals by molecular dynamics, and relaxations with a learned potential, and not DFT (72 atoms): 100 s on one shared H100.", "relaxations with a learned potential, and not DFT, 2 runs (72 to 73 atoms): 1 s each on one shared H100.", "rev-vdW-DF2 relaxation of a slab in our DFT code, 7 runs (72 to 73 atoms): 32 to 38 s each on 16 vCPUs (AMD EPYC).", "rev-vdW-DF2 single point on a slab in our DFT code, with a search for lower electronic states, 4 runs (72 to 73 atoms): 19 to 232 s each on 16 vCPUs (AMD EPYC).", "a search for a fragment's poses with the learned potential PET-MAD (65 atoms): 27 s on 16 vCPUs (AMD EPYC).", "a search for a fragment's poses among spectators with the learned potential PET-MAD (73 atoms): 59 s on 16 vCPUs (AMD EPYC).", "r²SCAN+rVV10 single point on a slab in our DFT code, with a search for lower electronic states, 2 runs (72 to 73 atoms): 89 to 95 s each on 16 vCPUs (AMD EPYC).", "optB88-vdW single point on a slab in our DFT code, with a search for lower electronic states, 2 runs (72 to 73 atoms): 31 s each on 16 vCPUs (AMD EPYC).", "RPBE single point on a slab in our DFT code, with a search for lower electronic states, 2 runs (72 to 73 atoms): 26 to 32 s each on 16 vCPUs (AMD EPYC).", "rev-vdW-DF2 force constants of an adsorbate by finite differences in our DFT code (73 atoms): 59 s on 16 vCPUs (AMD EPYC)."]}